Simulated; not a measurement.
{"material": "Ta₅Si₃ on ZnTe(001)", "family": "metallic compounds on III–V and II–VI semiconductors", "design": {"semiconductor": "ZnTe", "face": "(001)", "contact": "Ta5Si3"}, "name": "Ta₅Si₃ on ZnTe(001)", "semiconductor": "ZnTe", "semiconductor_face": "(001)", "contact": "Ta5Si3", "contact_structure": "relaxed from COD 1528331", "contact_space_group": "I4/mcm", "spin": "none, so any magnetic order is left out", "terminating_element": null, "segregated_element": null, "method": "Periodic cells of alternating semiconductor and contact, each with two interfaces and its own orientation of the contact, which takes the strain. The learned potential PET-MAD chose each cell's endings and arrangement. Our DFT code then relaxed all but the semiconductor's middle in r²SCAN (PAW, 480 eV). A barrier joins r²SCAN's Fermi level to the bulk's HSE06 band edges through the electrostatic potential in that middle, with spin–orbit coupling in the valence edge. It and the interface energy are means of the cell's two interfaces. The interface energy is against the bulk semiconductor and the strained contact, whose strain energy is the learned potential's, at the chemical potentials given, which are in the middle of any range that is left free, and against the pure element for any added atoms. That with no reservoir has each cell at the potentials that favour it least, of those that the two crystals allow. A relaxation has settled once its forces are under 0.12 eV/Å and the next step promises under 0.03 eV, or once they are under 0.35 eV/Å and two steps have gained under 0.03 eV.", "check_against_measurements": {"summary": "This method failed its comparison with measurements on such contacts. Against 47 published barriers of cleanly laid contacts on III–V crystals, nearly all pure metals and two on an antimony-covered face, it was 0.30 eV off (root mean square), and 0.19 eV too low on average. The difference between two contacts on one crystal was 0.22 eV off, which is worse than the 0.17 eV of predicting none, though the difference between two semiconductors under one metal did beat that. These compounds, the ordered alloys and interface energies are unchecked. So these values are this method's, and aren't known to be a real contact's.", "properties": {}}, "notes": ["every interface is clean and at 0 K; the search lets the outer 3 to 4 Å of each crystal mix, which for a reactive metal can take up most or all of the contact, as that may be only 11 Å thick", "the search is short and can miss the lowest arrangement, and the barriers have no image lowering or band bending", "the k-mesh is shifted to leave out the zone's centre, so states at a band's very edge aren't sampled; a negative barrier means that the Fermi level lies in the band, and its size is rough", "VASP supplied the band edges' small steps from the k-mesh to the true extrema, and the spin–orbit shift", "the comparison with measurements above has no II–VI crystal; in a separate one, electron barriers on ZnS, ZnTe and CdTe were nearly 0.4 eV too low"], "caution": "Some of these results are doubtful; see the notes after them.", "electron_barrier_eV": 1.57, "hole_barrier_eV": 0.39, "hse06_band_gap_eV": 1.96, "interface_energy_J_per_m2": 1.35, "interface_energy_with_no_reservoir_J_per_m2": 1.97, "values_are": "means over the cells", "cells_without_a_result": 0, "barrier_standard_error_eV": 0.1, "barrier_standard_error_is": "from these cells' scatter", "chemical_potentials_against_the_elements_eV": {"Zn": -0.57, "Te": -0.57, "Ta": -0.53, "Si": -0.89}, "cells": [{"contact_face": "(001)", "contact_strains_percent": [4.7, 4.7], "area_angstrom2": 93.5, "formula": "Si32Ta60Te45Zn37", "electron_barrier_eV": 1.67, "hole_barrier_eV": 0.29, "interface_energy_J_per_m2": 1.22, "k_mesh": [4, 4, 1], "largest_force_eV_per_angstrom": 0.058, "relaxation_settled": true, "thickest_mixed_layer_angstrom": 0.0, "contact_atoms": 92, "contact_atoms_over_3.6_angstrom_from_the_semiconductors": 73, "structure_from_the_learned_potential": {"lattice_angstrom": [[4.324, 8.647, 0.0], [-8.647, 4.324, 0.0], [-0.009, -4.332, 43.244]], "species": ["Si", "Si", "Si", "Si", "Si", "Si", "Ta", "Ta", "Si", "Si", "Ta", "Ta", "Ta", "Ta", "Ta", "Ta", "Ta", "Ta", "Ta", "Ta", "Zn", "Te", "Te", "Te", "Te", "Te", "Zn", "Zn", "Zn", "Te", "Te", "Te", "Te", "Te", "Zn", "Zn", "Zn", "Zn", "Zn", "Te", "Te", "Te", "Te", "Te", "Zn", "Zn", "Zn", "Zn", "Zn", "Te", "Te", "Te", "Te", "Te", "Zn", "Zn", "Zn", "Zn", "Zn", "Te", "Te", "Te", "Te", "Te", "Zn", "Zn", "Zn", "Zn", "Zn", "Te", "Te", "Te", "Te", "Te", "Zn", "Zn", "Zn", "Zn", "Zn", "Te", "Te", "Te", "Te", "Te", "Zn", "Zn", "Zn", "Zn", "Zn", "Te", "Te", "Te", "Te", "Te", "Zn", "Zn", "Zn", "Te", "Te", "Te", "Te", "Te", "Ta", "Ta", "Ta", "Ta", "Ta", "Ta", "Ta", "Ta", "Ta", "Ta", "Ta", "Si", "Si", "Ta", "Si", "Si", "Si", "Si", "Si", "Si", "Ta", "Ta", "Ta", "Ta", "Ta", "Ta", "Ta", "Ta", "Si", "Si", "Si", "Si", "Ta", "Ta", "Ta", "Ta", "Ta", "Ta", "Ta", "Ta", "Ta", "Ta", "Si", "Si", "Ta", "Ta", "Si", "Si", "Si", "Si", "Si", "Si", "Ta", "Ta", "Ta", "Ta", "Ta", "Ta", "Ta", "Ta", "Si", "Si", "Si", "Si", "Ta", "Ta", "Ta", "Ta", "Ta", "Ta", "Ta", "Ta"], "cartesian_positions_angstrom": [[-0.516, 2.211, -16.662], [-3.785, 6.454, -16.664], [-0.031, 5.98, -16.658], [-4.268, 2.688, -16.657], [2.699, 8.65, -16.644], [-2.675, 8.661, -16.642], [0.013, 8.658, -16.613], [-4.312, 10.818, -16.605], [2.175, 4.854, -16.593], [-6.475, 3.813, -16.592], [-6.472, 6.495, -16.563], [-2.149, 4.334, -16.569], [-8.306, 4.704, -15.032], [-4.644, 8.282, -15.035], [-1.787, 10.433, -15.018], [1.808, 6.882, -15.017], [-4.576, 4.679, -14.973], [0.277, 3.99, -14.972], [-1.809, 6.814, -14.962], [-2.494, 1.845, -14.962], [0.009, 8.656, -13.868], [-4.314, 10.817, -13.597], [-3.975, 6.549, -12.939], [-0.324, 2.119, -12.941], [0.093, 6.0, -12.888], [-4.399, 2.669, -12.889], [-2.258, 2.116, -11.055], [-2.058, 6.537, -11.043], [-6.485, 6.492, -10.338], [-2.106, 8.856, -10.04], [2.114, 8.448, -10.042], [2.206, 4.596, -10.0], [-6.525, 4.065, -10.002], [-2.157, 4.324, -9.729], [-4.244, 8.674, -8.47], [0.005, 8.651, -8.466], [4.25, 8.626, -8.468], [0.147, 4.342, -8.329], [-4.463, 4.311, -8.329], [0.001, 10.78, -6.861], [-4.331, 6.516, -6.89], [-4.324, 10.811, -6.879], [0.009, 2.136, -6.89], [0.0, 6.52, -6.862], [2.162, 6.486, -5.35], [-2.162, 2.162, -5.35], [-2.162, 6.486, -5.35], [-2.162, 10.809, -5.35], [-6.486, 6.486, -5.35], [2.162, 8.647, -3.822], [-2.162, 4.324, -3.822], [-2.162, 8.647, -3.822], [-6.486, 4.324, -3.822], [-6.486, 8.647, -3.822], [-4.324, 8.647, -2.293], [0.0, 0.0, -2.293], [0.0, 4.324, -2.293], [0.0, 8.647, -2.293], [-4.324, 4.324, -2.293], [-4.324, 10.809, -0.764], [0.0, 2.162, -0.764], [0.0, 6.486, -0.764], [0.0, 10.809, -0.764], [-4.324, 6.486, -0.764], [-2.162, 6.486, 0.764], [-2.162, 10.809, 0.764], [-6.486, 6.486, 0.764], [2.162, 6.486, 0.764], [-2.162, 2.162, 0.764], [-2.162, 8.647, 2.293], [-6.486, 4.324, 2.293], [-6.486, 8.647, 2.293], [2.162, 8.647, 2.293], [-2.162, 4.324, 2.293], [0.0, 4.324, 3.822], [0.0, 8.647, 3.822], [-4.324, 4.324, 3.822], [-4.324, 8.647, 3.822], [-8.647, 4.324, 3.822], [0.0, 6.486, 5.35], [0.0, 10.809, 5.35], [-4.324, 6.486, 5.35], [-4.324, 10.809, 5.35], [0.0, 2.162, 5.35], [-6.481, 6.398, 6.928], [2.167, 6.35, 6.844], [-2.167, 2.293, 6.844], [-2.166, 6.569, 6.928], [-2.162, 10.807, 6.915], [2.161, 8.645, 8.249], [-2.361, 8.701, 8.49], [-6.292, 4.265, 8.489], [-6.221, 8.591, 8.481], [-2.43, 4.375, 8.481], [-0.002, 4.318, 8.795], [-0.065, 8.844, 9.553], [-4.264, 12.779, 9.557], [0.084, 1.777, 11.424], [-0.078, 6.874, 11.424], [-3.824, 2.255, 11.416], [-4.815, 10.718, 11.42], [-4.321, 6.484, 12.067], [-4.025, 12.591, 13.448], [-0.295, 9.031, 13.448], [1.785, 6.23, 13.447], [-1.78, 2.419, 13.448], [-4.702, 3.922, 13.496], [-3.943, 9.05, 13.498], [-6.846, 6.818, 13.505], [-1.792, 6.156, 13.506], [2.168, 8.65, 15.044], [-2.157, 10.812, 15.051], [0.004, 4.327, 15.039], [-5.965, 8.653, 15.062], [-2.678, 4.322, 15.064], [-4.32, 6.489, 15.074], [-6.479, 4.837, 15.093], [-2.163, 8.139, 15.092], [-3.791, 2.126, 15.14], [-4.849, 10.847, 15.143], [-0.024, 1.629, 15.142], [0.032, 7.026, 15.143], [-1.804, 2.54, 16.818], [-3.965, 9.011, 16.811], [-3.945, 12.621, 16.83], [-1.799, 6.122, 16.805], [1.811, 6.114, 16.819], [-4.674, 3.965, 16.811], [-0.37, 9.005, 16.83], [-6.841, 6.856, 16.806], [0.002, 4.327, 17.967], [-2.16, 10.813, 17.977], [2.164, 8.652, 17.981], [-4.322, 6.489, 17.97], [-2.524, 4.675, 19.132], [-4.685, 11.163, 19.139], [0.353, 6.851, 19.136], [-6.133, 4.692, 19.133], [-0.346, 1.803, 19.136], [-2.508, 8.286, 19.133], [-6.116, 8.302, 19.132], [0.37, 10.462, 19.14], [0.003, 4.326, 20.855], [-2.159, 10.812, 20.859], [-2.129, 2.691, 20.858], [-4.287, 9.173, 20.859], [2.164, 8.65, 20.858], [-4.321, 6.488, 20.858], [2.133, 5.963, 20.858], [-4.356, 3.804, 20.859], [-1.637, 6.453, 20.857], [-8.12, 4.292, 20.859], [-7.006, 6.52, 20.858], [-0.523, 8.681, 20.86], [0.356, 6.853, 22.579], [-6.134, 4.689, 22.585], [-6.114, 8.297, 22.582], [0.367, 10.461, 22.584], [-0.351, 1.8, 22.578], [-2.507, 8.287, 22.585], [-2.524, 4.679, 22.582], [-4.681, 11.162, 22.584], [2.164, 8.65, 23.738], [-4.321, 6.488, 23.746], [0.004, 4.327, 23.736], [-2.158, 10.811, 23.753], [-0.371, 8.994, 24.9], [-6.847, 6.837, 24.901], [-1.811, 2.531, 24.89], [-3.95, 9.012, 24.909], [1.822, 6.121, 24.889], [-4.687, 3.963, 24.908], [-3.943, 12.627, 24.901], [-1.791, 6.137, 24.903]]}, "structure_relaxed_in_r2scan": {"lattice_angstrom": [[4.324, 8.647, 0.0], [-8.647, 4.324, 0.0], [-0.009, -4.33, 43.261]], "species": ["Si", "Si", "Si", "Si", "Si", "Si", "Ta", "Ta", "Si", "Si", "Ta", "Ta", "Ta", "Ta", "Ta", "Ta", "Ta", "Ta", "Ta", "Ta", "Zn", "Te", "Te", "Te", "Te", "Te", "Zn", "Zn", "Zn", "Te", "Te", "Te", "Te", "Te", "Zn", "Zn", "Zn", "Zn", "Zn", "Te", "Te", "Te", "Te", "Te", "Zn", "Zn", "Zn", "Zn", "Zn", "Te", "Te", "Te", "Te", "Te", "Zn", "Zn", "Zn", "Zn", "Zn", "Te", "Te", "Te", "Te", "Te", "Zn", "Zn", "Zn", "Zn", "Zn", "Te", "Te", "Te", "Te", "Te", "Zn", "Zn", "Zn", "Zn", "Zn", "Te", "Te", "Te", "Te", "Te", "Zn", "Zn", "Zn", "Zn", "Zn", "Te", "Te", "Te", "Te", "Te", "Zn", "Zn", "Zn", "Te", "Te", "Te", "Te", "Te", "Ta", "Ta", "Ta", "Ta", "Ta", "Ta", "Ta", "Ta", "Ta", "Ta", "Ta", "Si", "Si", "Ta", "Si", "Si", "Si", "Si", "Si", "Si", "Ta", "Ta", "Ta", "Ta", "Ta", "Ta", "Ta", "Ta", "Si", "Si", "Si", "Si", "Ta", "Ta", "Ta", "Ta", "Ta", "Ta", "Ta", "Ta", "Ta", "Ta", "Si", "Si", "Ta", "Ta", "Si", "Si", "Si", "Si", "Si", "Si", "Ta", "Ta", "Ta", "Ta", "Ta", "Ta", "Ta", "Ta", "Si", "Si", "Si", "Si", "Ta", "Ta", "Ta", "Ta", "Ta", "Ta", "Ta", "Ta"], "cartesian_positions_angstrom": [[-0.514, 2.222, -16.659], [-3.79, 6.442, -16.66], [-0.036, 5.977, -16.66], [-4.267, 2.687, -16.66], [2.69, 8.638, -16.624], [-2.671, 8.674, -16.624], [0.01, 8.656, -16.637], [-4.314, 10.818, -16.615], [2.184, 4.845, -16.586], [-6.487, 3.819, -16.586], [-6.476, 6.494, -16.609], [-2.152, 4.332, -16.593], [-8.305, 4.726, -15.053], [-4.647, 8.261, -15.053], [-1.762, 10.445, -15.038], [1.782, 6.867, -15.036], [-4.584, 4.66, -14.971], [0.28, 4.004, -14.971], [-1.808, 6.82, -14.967], [-2.495, 1.843, -14.966], [0.01, 8.655, -13.887], [-4.314, 10.817, -13.602], [-3.976, 6.557, -12.963], [-0.326, 2.106, -12.962], [0.087, 6.013, -12.909], [-4.393, 2.652, -12.909], [-2.263, 2.111, -11.055], [-2.051, 6.541, -11.048], [-6.486, 6.493, -10.344], [-2.113, 8.853, -10.026], [2.119, 8.448, -10.028], [2.211, 4.598, -10.009], [-6.531, 4.064, -10.01], [-2.158, 4.325, -9.739], [-4.248, 8.669, -8.458], [0.004, 8.651, -8.461], [4.252, 8.632, -8.458], [0.162, 4.342, -8.328], [-4.481, 4.312, -8.329], [0.001, 10.782, -6.862], [-4.332, 6.515, -6.888], [-4.324, 10.812, -6.878], [0.01, 2.138, -6.888], [0.0, 6.518, -6.862], [2.162, 6.486, -5.35], [-2.162, 2.162, -5.35], [-2.162, 6.486, -5.35], [-2.162, 10.809, -5.35], [-6.486, 6.486, -5.35], [2.162, 8.647, -3.822], [-2.162, 4.324, -3.822], [-2.162, 8.647, -3.822], [-6.486, 4.324, -3.822], [-6.486, 8.647, -3.822], [-4.324, 8.647, -2.293], [0.0, 0.0, -2.293], [0.0, 4.324, -2.293], [0.0, 8.647, -2.293], [-4.324, 4.324, -2.293], [-4.324, 10.809, -0.764], [0.0, 2.162, -0.764], [0.0, 6.486, -0.764], [0.0, 10.809, -0.764], [-4.324, 6.486, -0.764], [-2.162, 6.486, 0.764], [-2.162, 10.809, 0.764], [-6.486, 6.486, 0.764], [2.162, 6.486, 0.764], [-2.162, 2.162, 0.764], [-2.162, 8.647, 2.293], [-6.486, 4.324, 2.293], [-6.486, 8.647, 2.293], [2.162, 8.647, 2.293], [-2.162, 4.324, 2.293], [0.0, 4.324, 3.822], [0.0, 8.647, 3.822], [-4.324, 4.324, 3.822], [-4.324, 8.647, 3.822], [-8.647, 4.324, 3.822], [0.0, 6.486, 5.35], [0.0, 10.809, 5.35], [-4.324, 6.486, 5.35], [-4.324, 10.809, 5.35], [0.0, 2.162, 5.35], [-6.485, 6.406, 6.918], [2.167, 6.328, 6.834], [-2.167, 2.317, 6.834], [-2.162, 6.563, 6.918], [-2.162, 10.808, 6.914], [2.161, 8.647, 8.234], [-2.361, 8.698, 8.492], [-6.29, 4.272, 8.492], [-6.219, 8.587, 8.488], [-2.429, 4.382, 8.488], [-0.0, 4.32, 8.8], [-0.057, 8.839, 9.531], [-4.27, 12.782, 9.532], [0.081, 1.778, 11.427], [-0.079, 6.873, 11.428], [-3.841, 2.246, 11.418], [-4.803, 10.729, 11.419], [-4.322, 6.487, 12.074], [-4.017, 12.6, 13.448], [-0.305, 9.023, 13.448], [1.799, 6.219, 13.441], [-1.797, 2.43, 13.441], [-4.666, 3.892, 13.503], [-3.98, 9.082, 13.503], [-6.884, 6.794, 13.513], [-1.76, 6.181, 13.514], [2.163, 8.649, 15.061], [-2.161, 10.811, 15.073], [0.001, 4.326, 15.063], [-5.979, 8.633, 15.048], [-2.666, 4.341, 15.047], [-4.323, 6.487, 15.066], [-6.458, 4.824, 15.073], [-2.187, 8.151, 15.073], [-3.793, 2.117, 15.139], [-4.852, 10.858, 15.138], [-0.037, 1.63, 15.136], [0.04, 7.022, 15.135], [-1.805, 2.535, 16.797], [-3.982, 8.999, 16.8], [-3.949, 12.622, 16.807], [-1.81, 6.136, 16.798], [1.807, 6.115, 16.797], [-4.664, 3.976, 16.8], [-0.373, 9.0, 16.807], [-6.835, 6.838, 16.798], [0.001, 4.326, 17.973], [-2.161, 10.811, 17.979], [2.163, 8.649, 17.975], [-4.322, 6.487, 17.964], [-2.531, 4.671, 19.147], [-4.684, 11.163, 19.161], [0.354, 6.845, 19.158], [-6.135, 4.693, 19.148], [-0.352, 1.807, 19.158], [-2.51, 8.282, 19.148], [-6.114, 8.304, 19.147], [0.362, 10.46, 19.161], [0.001, 4.326, 20.857], [-2.161, 10.811, 20.861], [-2.126, 2.689, 20.863], [-4.276, 9.168, 20.864], [2.163, 8.65, 20.862], [-4.323, 6.488, 20.864], [2.129, 5.963, 20.863], [-4.369, 3.808, 20.864], [-1.644, 6.442, 20.859], [-8.123, 4.29, 20.859], [-7.001, 6.533, 20.859], [-0.522, 8.685, 20.859], [0.356, 6.852, 22.561], [-6.138, 4.696, 22.572], [-6.113, 8.298, 22.572], [0.357, 10.462, 22.566], [-0.354, 1.8, 22.561], [-2.506, 8.28, 22.572], [-2.532, 4.678, 22.572], [-4.678, 11.161, 22.566], [2.163, 8.65, 23.749], [-4.322, 6.488, 23.754], [0.001, 4.326, 23.742], [-2.161, 10.812, 23.748], [-0.373, 8.998, 24.928], [-6.833, 6.828, 24.917], [-1.811, 2.535, 24.922], [-3.967, 9.012, 24.922], [1.813, 6.117, 24.921], [-4.677, 3.964, 24.922], [-3.949, 12.625, 24.929], [-1.812, 6.148, 24.917]]}}, {"contact_face": "(100)", "contact_strains_percent": [3.1, -6.3], "area_angstrom2": 74.8, "formula": "Si24Ta44Te36Zn31", "electron_barrier_eV": 1.47, "hole_barrier_eV": 0.49, "interface_energy_J_per_m2": 1.48, "k_mesh": [4, 2, 1], "largest_force_eV_per_angstrom": 0.043, "relaxation_settled": true, "thickest_mixed_layer_angstrom": 0.0, "contact_atoms": 68, "contact_atoms_over_3.6_angstrom_from_the_semiconductors": 46, "structure_from_the_learned_potential": {"lattice_angstrom": [[4.324, 4.324, 0.0], [-8.647, 8.647, 0.0], [-2.198, 2.205, 40.643]], "species": ["Si", "Si", "Si", "Si", "Ta", "Ta", "Si", "Si", "Ta", "Ta", "Ta", "Ta", "Ta", "Ta", "Ta", "Ta", "Te", "Te", "Te", "Te", "Zn", "Zn", "Zn", "Te", "Te", "Te", "Te", "Zn", "Zn", "Zn", "Zn", "Te", "Te", "Te", "Te", "Zn", "Zn", "Zn", "Zn", "Te", "Te", "Te", "Te", "Zn", "Zn", "Zn", "Zn", "Te", "Te", "Te", "Te", "Zn", "Zn", "Zn", "Zn", "Te", "Te", "Te", "Te", "Zn", "Zn", "Zn", "Zn", "Te", "Te", "Te", "Te", "Zn", "Zn", "Zn", "Zn", "Te", "Te", "Te", "Te", "Zn", "Zn", "Zn", "Te", "Te", "Te", "Te", "Zn", "Ta", "Ta", "Ta", "Si", "Ta", "Si", "Ta", "Ta", "Si", "Si", "Si", "Si", "Ta", "Ta", "Ta", "Ta", "Ta", "Ta", "Ta", "Ta", "Si", "Si", "Si", "Ta", "Ta", "Si", "Si", "Si", "Ta", "Ta", "Ta", "Ta", "Ta", "Ta", "Ta", "Ta", "Si", "Si", "Si", "Ta", "Ta", "Si", "Si", "Si", "Ta", "Ta", "Ta", "Ta", "Ta", "Ta", "Ta", "Ta"], "cartesian_positions_angstrom": [[-1.629, 9.289, -17.215], [1.643, 3.91, -17.198], [-6.479, 8.764, -16.452], [-2.131, 4.402, -16.43], [-4.361, 6.595, -16.314], [0.026, 2.305, -16.289], [-2.723, 8.237, -15.415], [2.726, 4.981, -15.374], [-5.843, 11.063, -15.367], [-0.145, 8.147, -15.354], [-2.781, 10.791, -15.364], [0.164, 5.066, -15.337], [-2.326, 5.957, -14.416], [-4.988, 8.629, -14.368], [-7.961, 8.915, -14.353], [-2.01, 2.915, -14.293], [0.686, 2.914, -13.414], [-4.953, 5.992, -13.392], [-0.089, 6.643, -12.902], [-4.295, 10.923, -12.883], [-2.126, 4.585, -12.127], [-1.967, 2.1, -11.403], [-2.291, 10.759, -10.486], [2.217, 4.198, -10.072], [-6.48, 8.877, -10.086], [-2.21, 8.336, -9.983], [-2.161, 4.239, -9.627], [0.01, 0.051, -8.484], [-4.375, 8.668, -8.435], [0.205, 4.349, -8.397], [-0.169, 8.632, -8.331], [0.019, 2.17, -6.879], [0.004, 6.469, -6.838], [-4.351, 6.502, -6.877], [-4.318, 10.844, -6.907], [-2.162, 10.809, -5.35], [2.162, 2.162, -5.35], [2.162, 6.486, -5.35], [-2.162, 6.486, -5.35], [-6.486, 8.647, -3.822], [2.162, 4.324, -3.822], [-2.162, 4.324, -3.822], [-2.162, 8.647, -3.822], [0.0, 8.647, -2.293], [-4.324, 8.647, -2.293], [4.324, 4.324, -2.293], [0.0, 4.324, -2.293], [-4.324, 6.486, -0.764], [-4.324, 10.809, -0.764], [0.0, 2.162, -0.764], [0.0, 6.486, -0.764], [2.162, 6.486, 0.764], [-2.162, 6.486, 0.764], [-2.162, 10.809, 0.764], [2.162, 2.162, 0.764], [-2.162, 4.324, 2.293], [-2.162, 8.647, 2.293], [-6.486, 8.647, 2.293], [2.162, 4.324, 2.293], [4.324, 4.324, 3.822], [0.0, 4.324, 3.822], [0.0, 8.647, 3.822], [-4.324, 8.647, 3.822], [0.0, 2.162, 5.35], [0.0, 6.486, 5.35], [-4.324, 6.486, 5.35], [-4.324, 10.809, 5.35], [-2.16, 10.761, 6.933], [2.149, 2.016, 6.87], [2.173, 6.521, 6.842], [-2.166, 6.626, 6.867], [2.124, 4.308, 8.316], [-6.354, 8.588, 8.459], [-2.098, 4.401, 8.363], [-2.303, 8.634, 8.526], [-0.014, 8.62, 9.675], [-4.292, 12.904, 9.633], [0.039, 4.483, 9.889], [-4.51, 6.624, 11.123], [-0.002, 2.16, 11.177], [-4.8, 10.593, 11.553], [0.442, 6.692, 11.564], [-2.318, 10.419, 12.607], [-4.526, 8.259, 13.43], [-1.623, 2.442, 13.439], [-4.174, 5.046, 13.453], [-1.632, 4.975, 13.456], [1.558, 2.226, 13.483], [-7.096, 8.372, 13.519], [-0.075, 6.642, 14.365], [-4.396, 11.062, 14.381], [-2.145, 8.694, 14.401], [2.146, 4.492, 14.456], [-2.753, 3.89, 15.281], [-5.934, 9.392, 15.302], [-5.946, 6.813, 15.497], [-2.776, 6.432, 15.521], [-0.209, 3.907, 15.537], [0.152, 0.756, 15.565], [-3.75, 8.96, 16.598], [-0.616, 8.659, 16.624], [1.978, 6.058, 16.645], [2.276, 2.924, 16.662], [-0.579, 6.1, 16.836], [-3.803, 11.516, 16.838], [-4.36, 6.656, 17.692], [-2.192, 4.479, 17.715], [-6.502, 8.798, 17.718], [-0.041, 2.333, 17.726], [0.514, 7.198, 18.578], [-4.9, 10.418, 18.573], [-2.05, 7.23, 18.79], [0.554, 4.633, 18.806], [-2.333, 10.378, 18.794], [3.714, 4.34, 18.807], [-1.612, 2.475, 19.915], [-4.205, 5.072, 19.908], [1.549, 2.173, 19.914], [-4.501, 8.218, 19.904], [-7.067, 8.248, 20.133], [-1.64, 5.042, 20.135], [2.13, 4.489, 20.995], [-4.355, 10.952, 20.99], [-0.022, 6.658, 20.998], [-2.193, 8.805, 20.998], [-5.974, 9.342, 21.871], [-2.732, 3.95, 21.882], [0.114, 0.716, 22.082], [-5.953, 6.784, 22.088], [-0.173, 3.932, 22.086], [-2.746, 6.501, 22.089], [-3.789, 8.938, 23.182], [2.27, 2.895, 23.164], [-0.604, 8.656, 23.18], [1.992, 6.081, 23.173]]}, "structure_relaxed_in_r2scan": {"lattice_angstrom": [[4.324, 4.324, 0.0], [-8.647, 8.647, 0.0], [-2.19, 2.208, 40.689]], "species": ["Si", "Si", "Si", "Si", "Ta", "Ta", "Si", "Si", "Ta", "Ta", "Ta", "Ta", "Ta", "Ta", "Ta", "Ta", "Te", "Te", "Te", "Te", "Zn", "Zn", "Zn", "Te", "Te", "Te", "Te", "Zn", "Zn", "Zn", "Zn", "Te", "Te", "Te", "Te", "Zn", "Zn", "Zn", "Zn", "Te", "Te", "Te", "Te", "Zn", "Zn", "Zn", "Zn", "Te", "Te", "Te", "Te", "Zn", "Zn", "Zn", "Zn", "Te", "Te", "Te", "Te", "Zn", "Zn", "Zn", "Zn", "Te", "Te", "Te", "Te", "Zn", "Zn", "Zn", "Zn", "Te", "Te", "Te", "Te", "Zn", "Zn", "Zn", "Te", "Te", "Te", "Te", "Zn", "Ta", "Ta", "Ta", "Si", "Ta", "Si", "Ta", "Ta", "Si", "Si", "Si", "Si", "Ta", "Ta", "Ta", "Ta", "Ta", "Ta", "Ta", "Ta", "Si", "Si", "Si", "Ta", "Ta", "Si", "Si", "Si", "Ta", "Ta", "Ta", "Ta", "Ta", "Ta", "Ta", "Ta", "Si", "Si", "Si", "Ta", "Ta", "Si", "Si", "Si", "Ta", "Ta", "Ta", "Ta", "Ta", "Ta", "Ta", "Ta"], "cartesian_positions_angstrom": [[-1.618, 9.301, -17.245], [1.628, 3.894, -17.233], [-6.484, 8.764, -16.492], [-2.147, 4.412, -16.472], [-4.367, 6.605, -16.333], [0.022, 2.296, -16.314], [-2.719, 8.233, -15.395], [2.714, 4.985, -15.357], [-5.816, 11.047, -15.432], [-0.144, 8.122, -15.401], [-2.823, 10.807, -15.428], [0.142, 5.07, -15.391], [-2.344, 5.911, -14.4], [-4.999, 8.636, -14.383], [-7.965, 8.903, -14.367], [-2.003, 2.968, -14.303], [0.668, 2.888, -13.411], [-4.942, 6.022, -13.385], [-0.083, 6.62, -12.947], [-4.305, 10.93, -12.917], [-2.19, 4.634, -12.101], [-1.961, 2.124, -11.396], [-2.287, 10.76, -10.46], [2.236, 4.205, -10.097], [-6.479, 8.879, -10.067], [-2.223, 8.331, -9.984], [-2.162, 4.233, -9.623], [0.005, 0.051, -8.475], [-4.377, 8.664, -8.42], [0.229, 4.352, -8.409], [-0.188, 8.623, -8.331], [0.024, 2.174, -6.882], [0.003, 6.465, -6.839], [-4.351, 6.498, -6.876], [-4.318, 10.842, -6.905], [-2.162, 10.809, -5.35], [2.162, 2.162, -5.35], [2.162, 6.486, -5.35], [-2.162, 6.486, -5.35], [-6.486, 8.647, -3.822], [2.162, 4.324, -3.822], [-2.162, 4.324, -3.822], [-2.162, 8.647, -3.822], [0.0, 8.647, -2.293], [-4.324, 8.647, -2.293], [4.324, 4.324, -2.293], [0.0, 4.324, -2.293], [-4.324, 6.486, -0.764], [-4.324, 10.809, -0.764], [0.0, 2.162, -0.764], [0.0, 6.486, -0.764], [2.162, 6.486, 0.764], [-2.162, 6.486, 0.764], [-2.162, 10.809, 0.764], [2.162, 2.162, 0.764], [-2.162, 4.324, 2.293], [-2.162, 8.647, 2.293], [-6.486, 8.647, 2.293], [2.162, 4.324, 2.293], [4.324, 4.324, 3.822], [0.0, 4.324, 3.822], [0.0, 8.647, 3.822], [-4.324, 8.647, 3.822], [0.0, 2.162, 5.35], [0.0, 6.486, 5.35], [-4.324, 6.486, 5.35], [-4.324, 10.809, 5.35], [-2.158, 10.774, 6.935], [2.145, 2.003, 6.872], [2.177, 6.517, 6.846], [-2.166, 6.642, 6.86], [2.123, 4.303, 8.32], [-6.345, 8.592, 8.476], [-2.095, 4.406, 8.356], [-2.312, 8.643, 8.521], [-0.018, 8.593, 9.642], [-4.293, 12.858, 9.64], [0.037, 4.508, 9.898], [-4.479, 6.606, 11.128], [-0.012, 2.161, 11.163], [-4.828, 10.632, 11.534], [0.443, 6.681, 11.551], [-2.321, 10.401, 12.626], [-4.48, 8.231, 13.424], [-1.604, 2.408, 13.434], [-4.197, 5.064, 13.46], [-1.638, 4.959, 13.406], [1.521, 2.258, 13.479], [-7.092, 8.39, 13.458], [-0.068, 6.622, 14.334], [-4.409, 11.086, 14.357], [-2.137, 8.694, 14.426], [2.144, 4.497, 14.504], [-2.75, 3.884, 15.271], [-5.93, 9.392, 15.283], [-5.94, 6.823, 15.484], [-2.767, 6.434, 15.52], [-0.206, 3.887, 15.535], [0.16, 0.766, 15.556], [-3.735, 8.957, 16.597], [-0.627, 8.664, 16.611], [1.99, 6.052, 16.652], [2.28, 2.932, 16.651], [-0.566, 6.107, 16.812], [-3.806, 11.509, 16.814], [-4.359, 6.658, 17.692], [-2.181, 4.481, 17.702], [-6.494, 8.789, 17.701], [-0.03, 2.33, 17.73], [0.518, 7.207, 18.576], [-4.9, 10.413, 18.572], [-2.045, 7.244, 18.808], [0.567, 4.638, 18.817], [-2.334, 10.367, 18.81], [3.703, 4.337, 18.821], [-1.608, 2.478, 19.91], [-4.201, 5.081, 19.901], [1.548, 2.175, 19.912], [-4.498, 8.214, 19.905], [-7.065, 8.251, 20.126], [-1.637, 5.044, 20.129], [2.133, 4.49, 20.999], [-4.35, 10.953, 21.0], [-0.023, 6.662, 21.006], [-2.184, 8.804, 21.01], [-5.969, 9.342, 21.892], [-2.73, 3.954, 21.9], [0.115, 0.74, 22.076], [-5.926, 6.786, 22.081], [-0.169, 3.904, 22.074], [-2.765, 6.502, 22.09], [-3.777, 8.96, 23.192], [2.286, 2.896, 23.167], [-0.596, 8.647, 23.193], [1.985, 6.083, 23.172]]}}], "notes_on_the_results": {"notes": ["in cells 1 and 2 the two interfaces together are rich in the semiconductor's anions, as the search could choose among a face's endings and add atoms; a real contact with fewer to draw on could have another barrier", "the search could add or remove atoms at the chemical potentials given, as if from a reservoir, and the interface energy includes what that gained; had the two crystals been their only source, with pure elements left over, the same cells would give 1.97 J/m², or less if those elements reacted in turn", "the calculated gap is 0.2 to 0.4 eV narrower than the measured one"]}, "run_times": ["structure search with the learned potential PET-MAD, 3 runs (71 to 174 atoms): 248 to 852 s each on 16 vCPUs (Intel Xeon).", "r²SCAN relaxation in our DFT code, 2 runs (135 to 174 atoms): 240 to 325 s each on 16 vCPUs (AMD EPYC, Intel Xeon).", "r²SCAN single point in our DFT code (174 atoms): 1,450 s on 60 vCPUs (Intel Xeon).", "r²SCAN single point in our DFT code (135 atoms): 135 s on 16 vCPUs (Intel Xeon)."]}